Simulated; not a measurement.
{"material": "amorphous As₃₂Sb₁₆Se₅₂", "family": "chalcogenide glasses", "design": {"Ge": 0, "As": 32, "Sb": 16, "Si": 0, "Ga": 0, "chalcogens": {"Se": 100}}, "nominal_atomic_percent": {"As": 32, "Sb": 16, "Se": 52.0}, "method": "One small cell of this glass, which a learned potential quenched from the melt. r²SCAN-D3 in the DFT code relaxed the atoms without spin, in a cell whose volume the potential had set, and HSE06 was run on the result. A gap lies between a cell's highest filled and lowest empty levels at Γ. The gap without tail states leaves about four orbitals per hundred atoms out of each band. The formation energy is from the elements' crystals, with no correction. The quench is many orders of magnitude faster than any real melt's, and the glass has no hydrogen or pores, so a deposited film may be denser or lighter. This composition may crystallise or unmix when it is really melted. In tests r²SCAN-D3 lowered the potential's resting cells by 20 to 75 meV/atom, so the potential's structures are approximate. No glass with Sb and without Ge was compared with measurements. In such selenides this potential has given Sb four Se at 2.72 Å, where measured Ge–Ga–Sb–Se glasses have three at 2.58 Å, so this network may be its artefact.", "check_against_measurements": "None of these values has been checked against measurements.", "atoms_in_the_cell": {"As": 25, "Sb": 13, "Se": 41}, "shows_crystalline_order": false, "formation_energy_ev_per_atom": -0.065, "r2scan_gap_ev": 1.121, "r2scan_gap_without_tail_states_ev": 1.577, "hse06_gap_ev": 1.488, "hse06_gap_without_tail_states_ev": 1.999, "relaxation": {"converged": true, "steps": 22, "energy_change_ev": -2.721, "largest_force_left_ev_per_angstrom": 0.062}, "structure_from_the_learned_potential": {"cubic_cell_side_angstrom": 13.407, "positions_angstrom": {"As": [[8.089, 9.291, 11.519], [12.654, 2.433, 11.933], [12.259, 9.19, 1.734], [1.702, 2.712, 12.495], [12.412, 3.971, 10.013], [7.138, 10.199, 0.198], [13.162, 0.479, 10.481], [1.9, 9.519, 0.468], [11.48, 7.928, 7.841], [13.137, 2.22, 4.849], [2.152, 1.676, 4.775], [12.951, 4.156, 6.431], [4.933, 0.299, 3.575], [5.737, 9.912, 8.85], [3.13, 3.337, 6.354], [9.068, 11.075, 8.516], [1.36, 1.466, 1.256], [11.586, 5.541, 4.858], [10.919, 2.534, 8.521], [11.411, 10.437, 7.792], [1.865, 2.982, 8.483], [10.987, 12.993, 4.889], [0.097, 4.592, 1.845], [4.59, 5.89, 4.627], [3.406, 11.491, 6.21]], "Sb": [[8.812, 10.217, 2.64], [9.803, 3.478, 2.349], [3.317, 6.858, 8.041], [7.47, 12.482, 5.477], [5.299, 2.194, 9.336], [8.013, 7.164, 4.909], [10.41, 1.029, 13.1], [2.927, 7.124, 1.736], [0.831, 10.317, 8.598], [8.938, 5.577, 9.473], [7.829, 6.341, 0.034], [7.075, 0.009, 11.612], [2.145, 11.849, 12.197]], "Se": [[0.816, 10.416, 2.414], [5.304, 1.914, 11.894], [3.001, 13.202, 0.83], [9.288, 0.837, 6.045], [1.43, 10.067, 6.106], [1.652, 5.124, 5.719], [4.541, 8.161, 9.98], [10.794, 11.077, 1.244], [3.016, 0.969, 9.046], [10.653, 10.662, 5.499], [1.317, 4.976, 13.188], [7.956, 8.928, 8.278], [13.237, 8.665, 12.983], [5.537, 0.76, 5.884], [11.299, 5.22, 1.119], [6.928, 5.588, 11.118], [12.418, 7.672, 5.627], [8.614, 2.855, 0.129], [9.471, 5.243, 5.963], [3.119, 4.723, 9.663], [9.71, 8.0, 12.663], [2.711, 2.874, 2.732], [0.165, 7.855, 9.062], [8.727, 3.002, 9.332], [5.534, 6.054, 6.863], [12.861, 0.28, 6.26], [3.994, 8.144, 3.907], [11.346, 1.41, 2.058], [9.529, 7.718, 2.855], [6.582, 13.306, 9.072], [7.264, 13.117, 2.945], [3.94, 11.505, 3.855], [5.939, 8.154, 0.417], [10.965, 5.48, 11.118], [6.659, 5.486, 3.457], [10.907, 0.381, 9.633], [0.619, 6.701, 2.872], [5.511, 11.443, 12.279], [5.052, 9.723, 6.551], [9.543, 11.102, 10.899], [12.973, 12.339, 12.318]]}}, "structure_relaxed_by_dft": {"cubic_cell_side_angstrom": 13.407, "positions_angstrom": {"As": [[8.175, 9.232, 11.465], [12.398, 2.484, 11.934], [12.212, 9.228, 1.562], [1.36, 2.41, 12.742], [12.217, 4.008, 9.946], [7.231, 10.448, 13.4], [12.988, 0.67, 10.388], [1.752, 9.638, 0.087], [11.765, 7.853, 8.026], [12.897, 2.19, 5.092], [1.867, 1.605, 5.029], [12.735, 4.191, 6.624], [4.813, 0.229, 3.472], [6.325, 9.832, 8.66], [2.886, 3.5, 6.279], [9.622, 10.899, 8.498], [1.262, 0.999, 1.466], [11.449, 5.57, 4.968], [10.518, 2.593, 8.63], [11.954, 10.287, 7.653], [1.821, 3.045, 8.46], [10.874, 13.105, 4.615], [0.102, 4.714, 1.927], [4.286, 5.69, 4.063], [3.77, 11.5, 6.568]], "Sb": [[8.753, 9.956, 3.064], [9.931, 3.732, 2.187], [4.098, 6.477, 7.85], [7.44, 13.018, 5.527], [5.262, 2.135, 9.019], [7.693, 6.838, 5.012], [10.35, 1.062, 13.162], [3.332, 6.886, 1.859], [0.901, 10.165, 9.044], [8.378, 5.626, 9.644], [7.934, 6.455, 0.368], [6.966, 13.399, 11.399], [2.21, 11.928, 12.026]], "Se": [[0.725, 10.647, 2.011], [5.302, 1.956, 11.611], [3.19, 13.139, 0.725], [9.293, 1.408, 5.305], [1.941, 9.918, 6.663], [1.326, 5.241, 5.825], [4.868, 8.24, 9.673], [10.504, 11.0, 1.445], [2.908, 0.958, 8.872], [9.776, 11.048, 5.342], [1.578, 4.664, 13.402], [8.522, 8.756, 8.126], [13.004, 8.855, 12.708], [5.456, 1.428, 5.456], [11.486, 5.228, 0.714], [6.654, 5.771, 11.621], [12.251, 7.734, 5.678], [8.598, 2.922, 0.097], [9.412, 5.233, 6.168], [3.222, 4.649, 9.679], [9.752, 7.956, 12.718], [2.451, 2.593, 2.876], [0.49, 7.64, 9.225], [8.493, 3.028, 9.801], [6.298, 5.334, 7.363], [12.543, 0.16, 6.362], [4.096, 8.093, 3.99], [11.434, 1.608, 2.041], [9.611, 7.503, 3.179], [6.547, 13.23, 8.862], [7.01, 12.752, 2.944], [3.495, 11.684, 4.201], [6.329, 8.499, 1.047], [10.915, 5.759, 10.742], [6.532, 5.219, 3.322], [10.671, 0.421, 9.738], [0.82, 6.905, 2.589], [5.449, 11.311, 11.979], [5.675, 9.976, 6.342], [9.707, 10.978, 10.967], [13.055, 12.466, 12.181]]}}, "run_times": ["a learned potential's quench at 0.5 K/ps in LAMMPS, 4 melts to a run, 4 runs (400 atoms): 4,442 to 5,007 s each on 4 vCPUs (Intel Xeon).", "a learned potential's quench of 6 small cells in LAMMPS (79 atoms): 240 s on 4 vCPUs (AMD EPYC).", "r²SCAN-D3 relaxation, 6 runs (79 to 83 atoms): 105 to 339 s each on 16 vCPUs (AMD EPYC, Intel Xeon).", "r²SCAN-D3 single point, 6 runs (79 to 83 atoms): 8 to 23 s each on 16 vCPUs (AMD EPYC, Intel Xeon).", "HSE06 single point, 6 runs (79 to 83 atoms): 28 to 52 s each on 16 vCPUs (AMD EPYC)."]}